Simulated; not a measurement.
{"formula": "TlMnGe2Br8", "space_group": "P-1", "property": "band gap", "method": {"name": "HSE06, without phonons or spin–orbit coupling, but for the values that name the coupling", "program": "dft", "known_error": "In our tests on 44 magnetic insulators of 3d metals, HSE06 missed the measured gap, mostly an edge of absorption, by 0.7 eV on average, and was usually too wide."}, "notes": ["The least direct gap is taken within one spin.", "HSE06's band edges were sought on its k-mesh, at points where the ground state's bands lie at or near their edges, and where its own levels pointed to a narrower gap. So a place that symmetry doesn't fix is usually taken from those bands, and is only rough.", "HSE06 can hold up moments and open a false gap in a compound that is really a metal, as many with one d electron or a mixed valence are.", "That is with the moments along c, and is only an estimate, since a magnet's band edges may be other states in the two methods.", "Coordinates of k are in the reciprocal axes of the conventional cell.", "The remaining notes are on the crystal's structure and ground state.", "r²SCAN+U+rVV10 can choose the wrong magnetic order, or give one to a crystal that really has none."], "caution": "The crystal's structure or ground state is in some doubt; see the notes after the results.", "structure": {"cell": {"a": 6.256, "b": 7.317, "c": 8.6, "alpha": 93.88, "beta": 93.68, "gamma": 110.6}, "sites": [["Tl", "1a", 0, 0, 0], ["Mn", "1b", 0, 0, 0.5], ["Ge", "2i", 0.3106, 0.657, 0.6743], ["Br", "2i", 0.0604, 0.7561, 0.3164], ["Br", "2i", 0.2629, 0.3091, 0.3275], ["Br", "2i", 0.3243, 0.6842, 0.9573], ["Br", "2i", 0.3472, 0.0368, 0.676]], "relaxed_in": "r²SCAN+U+rVV10 (U = 1.7 eV on Mn)", "starting_structure": "a calculated one from the Alexandria database"}, "values": {"band_gap_eV": 0.81, "gap_type": "indirect", "valence_top_at": "near k = (−0.28, 0.19, 0.27)", "conduction_bottom_at": "zone-boundary point k = (0.5, 0, 0)", "least_direct_gap_eV": 0.91, "least_direct_gap_at": "near k = (−0.31, 0.27, 0.3)", "band_gap_with_spin_orbit_eV": 0.8, "sizes_of_the_largest_moments_within_atomic_spheres_μB": {"Mn": 3.95}}, "ground_state": {"method": "r²SCAN+U+rVV10", "program": "dft", "energy_above_hull_meV_per_atom": 124, "band_gap_eV": 0.23, "band_gap_with_spin_orbit_eV": 0.23, "magnetic_order": "ferromagnetic", "kind_of_order_is_decided_in_this_method": false}, "notes_on_the_results": {"notes": ["Both edges belong to the majority spin.", "The gap with spin–orbit coupling is HSE06's, less the 0.01 eV that the coupling takes from the gap in r²SCAN+U+rVV10 on this structure.", "The coupling changes the ground state's gap by at most a third, and on average narrows its direct gaps by under a third of the least one, so the bands are taken not to be inverted by it.", "The remaining notes are on the crystal's structure and ground state.", "The magnetic order is undecided, since the lowest states are too close to rank with confidence."]}, "run_times": {"this_property": ["HSE06 single point with band energies, 3 runs (12 atoms, 24 k-points, spin-polarised): from 77 s (bands at 14 k-points) to 90 s (bands at 8 k-points) on 16 vCPUs (Intel Xeon), summing to 4.2 min.", "PBEsol+U single point, 2 runs (12 atoms, 8 k-points, spin-polarised): 8 to 17 s each on 4 vCPUs (Intel Xeon).", "PBEsol+U search for the lowest filling of the orbitals (12 atoms, 8 k-points, spin-polarised, light settings): 22 s on 4 vCPUs (Intel Xeon).", "Together these used 71 vCPU-minutes."]}}